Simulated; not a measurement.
{"film": "amorphous In–Zn oxide (In:Zn = 1:2)", "defect": "an oxygen vacancy", "method": "Plane-wave PAW DFT in VASP 6.6.1, with the potentials In_d, Ga_d_GW, Zn, O and H, at 450 eV, in a periodic amorphous cell of about 72 metal atoms, made self-consistent at the one k-point (¼, ¼, ¼). Each run begins with a rough one in PBEsol, which in a charged cell gives a BRMIX warning, as it starts from neutral atoms. Every run is a single point at a structure that r²SCAN relaxed in our DFT code, in a cell that a learned potential had quenched. A defect's structure is a minimum from a search about one site. It needn't be the lowest there, nor its charge the stable one. The cell has one defect for about 100 O, and a uniform background cancels any charge. Its O are matched to the perfect film's by the least movement, which also names any vacant site, and a distance from the defect is from the nearest of that site and its H. The O K edge is the absorption of X-rays by one O's 1s electron, in the dipole approximation, as the mean of three polarisations. The cell is made self-consistent, without spin, with a whole 1s electron or half of one taken from that O and from the cell, in the meta-GGA r²SCAN or LAK. With that density held, the empty levels are found at four special k-points. A line's energy is its level, plus the cost in total energy of the whole hole in the same functional, plus one constant for each method, which puts crystalline ZnO's highest peak at 537.6 eV, the median of seven published spectra, which span 1.1 eV. Lines are Gaussians, 1 eV wide at half height, and there are no vibrations or excitations of a second electron. Everything is for 528 to 548 eV. The edge is where the cross-section first reaches 0.25 Mb, the mean energy is weighted by it, and a peak is a maximum that stands out by 3% of the highest. An initial-state shift is the depth of r²SCAN's 1s level with no hole, less the mean in the perfect cell. For that, the levels of the half of the atoms that lie furthest from the defect are aligned with the perfect cell's. The O is the hydroxyl's, or at a vacancy the one within 4 Å whose level the vacancy changes most, up or down. It's compared with the O at the same site of the perfect film. A film's spectrum would be the mean over all its O. In, Ga and Zn count as bonded to O within 2.65, 2.35 and 2.5 Å, and to H within 2.45, 2.2 and 2.25, and H to O within 1.3.", "film's_making": "The film is modelled by 7 cubic, periodic and stoichiometric cells of 156 atoms, with no surface and no hydrogen of their own. A learned potential cooled each from a melt, at 10 K/ps from 1,900 to 700 K, at no pressure. 1 more of this film's cells was dropped for beginning to crystallise. r²SCAN relaxed the cells to zero pressure, though a cube keeps a shear stress of about 1 GPa, and aged them: it put a vacancy (neutral, and +2) or a proton at each O, or a hydride beside each metal atom, relaxed, undid that and relaxed again, and kept any form that was over 0.04 eV lower with no O–O or metal–metal bond. A wider search can still find lower ones. A sputtered or ALD film isn't made so, and its structure may differ.", "known_errors": "At three sites in r²SCAN with a whole hole, a 3×3×3 mesh in place of the four k-points changed the cross-section by 1% on average, and moved the edge and peaks by at most 0.1 eV, though a faint peak can come or go. No larger cell was tried, and no second code has repeated a spectrum.", "lab_check": "Six measured peaks of crystalline β-Ga₂O₃, In₂O₃ and Mg(OH)₂ were compared with our nearest ones. On the scale that we had fixed beforehand, from the highest peaks of ZnO and MgO, r²SCAN's with a whole hole were 1.0 eV off on average, or 30% of the peaks' spacing, which misses our bar of 15%. That matched different peaks of MgO, so after seeing the spectra we set the scale here on ZnO alone. On it the miss is 0.5 eV (15%) with a whole hole in either functional, which is no fresh test. Half a hole does as well on the oxides, but gives no separate first peak in the hydroxide. The heights weren't checked, and we found no measured spectrum of a film like these or of a defect.", "series": "O K edges: oxygen vacancies in amorphous In–Zn oxide (In:Zn = 1:2)", "cell": {"name": "cell 5, site 74", "atoms_with_no_defect": "In24 Zn48 O84", "side_Å": 12.48, "film's_density_g/cm³": 6.17}, "charge": "0", "metals_about_the_vacant_site_in_the_perfect_film": "InZn3", "atoms_within_4_Å_of_the_defect_or_described_below,_by_their_numbers_in_this_cell,_xyz_in_Å": "the vacant site: 0.00 0.00 0.00; Zn 45: 1.30 -0.50 -0.72; In 5: -1.18 0.23 -1.11; O 99: -0.51 1.89 0.52; Zn 62: -0.38 -1.60 1.41; O 140: 1.68 -1.51 1.01; O 153: -1.60 -0.23 2.19; Zn 70: 0.81 1.98 1.85; O 75: 1.32 -2.34 -1.54; O 147: 2.90 0.58 -1.04; O 146: -1.45 -1.57 -2.32; O 137: -3.09 0.74 -0.29; In 12: -2.36 1.68 1.49; O 148: -1.14 1.97 -2.39; Zn 31: -0.51 -3.10 -1.43; O 91: -1.04 -3.26 0.45; O 112: 1.18 0.71 3.23; In 8: 2.72 -0.32 2.36; In 1: -0.76 3.49 -0.89; O 128: 2.26 2.89 0.95; Zn 26: 2.56 2.65 -0.95; Zn 47: 2.34 -3.06 -0.06", "about_this_form": ["In r²SCAN this form's highest filled level lies over the conduction edge or within 0.3 eV of it, so in a larger cell the band may take its electrons."], "O": "atom 146", "is": "the most changed O within 4 Å", "neighbours_(and_how_many_O_each_metal_has)": "Zn at 1.94 Å (4 O), Zn at 1.97 Å (4 O), Zn at 2.00 Å (4 O), In at 2.19 Å (4 O)", "from_the_defect_Å": 3.15, "in_the_perfect_film": "Zn at 1.97 Å (4 O), Zn at 2.03 Å (4 O), In at 2.05 Å (4 O), Zn at 2.05 Å (4 O)", "moved_from_there_Å": 0.1, "initial-state_shift_in_r²SCAN_eV": -0.08, "of_which_the_change_from_the_perfect_film_eV": -0.54, "absorption_in_the_perfect_film": {"cross-section_in_Mb_at_every_0.5_eV_from_528_eV": {"r²SCAN, whole hole": "0.00 0.00 0.00 0.00 0.00 0.03 0.11 0.25 0.40 0.47 0.59 0.77 0.92 0.99 0.94 0.81 0.68 0.67 0.73 0.81 0.75 0.65 0.65 0.66 0.64 0.57 0.50 0.46 0.45 0.45 0.42 0.38 0.34 0.31 0.29 0.28 0.31 0.32 0.31 0.35 0.41", "r²SCAN, half a hole": "0.00 0.00 0.00 0.00 0.01 0.05 0.13 0.27 0.41 0.55 0.67 0.76 0.88 0.99 0.99 0.89 0.81 0.80 0.88 0.94 0.89 0.83 0.83 0.84 0.80 0.72 0.64 0.60 0.59 0.57 0.51 0.44 0.40 0.36 0.34 0.36 0.36 0.35 0.37 0.43 0.49", "LAK, whole hole": "0.00 0.00 0.00 0.00 0.01 0.04 0.14 0.28 0.40 0.46 0.61 0.80 0.94 0.95 0.87 0.75 0.65 0.63 0.71 0.78 0.70 0.61 0.62 0.65 0.63 0.55 0.47 0.43 0.43 0.43 0.40 0.37 0.33 0.30 0.28 0.28 0.31 0.31 0.31 0.34 0.40"}, "peaks_in_eV_(and_Mb)": {"r²SCAN, whole hole": "534.5 (0.99), 537.5 (0.81)", "r²SCAN, half a hole": "534.8 (1.01), 537.5 (0.94)", "LAK, whole hole": "534.3 (0.96), 537.5 (0.78), 539.5 (0.65)"}, "edge_eV": {"r²SCAN, whole hole": 531.49, "r²SCAN, half a hole": 531.44, "LAK, whole hole": 531.39}, "mean_energy_eV": {"r²SCAN, whole hole": 538.43, "r²SCAN, half a hole": 538.64, "LAK, whole hole": 538.37}}, "absorption_with_the_defect": {"cross-section_in_Mb_at_every_0.5_eV_from_528_eV": {"r²SCAN, whole hole": "0.00 0.00 0.00 0.00 0.02 0.07 0.12 0.17 0.28 0.46 0.62 0.74 0.91 1.01 0.86 0.68 0.67 0.75 0.81 0.79 0.75 0.81 0.77 0.67 0.58 0.50 0.46 0.44 0.40 0.38 0.37 0.34 0.32 0.32 0.34 0.34 0.32 0.32 0.35 0.43 0.47", "r²SCAN, half a hole": "0.00 0.00 0.01 0.04 0.10 0.13 0.15 0.22 0.36 0.48 0.57 0.73 0.94 1.00 0.90 0.83 0.82 0.85 0.88 0.85 0.97 1.05 0.93 0.82 0.72 0.65 0.61 0.55 0.51 0.49 0.44 0.41 0.39 0.40 0.40 0.38 0.35 0.38 0.46 0.51 0.50", "LAK, whole hole": "0.00 0.00 0.00 0.01 0.03 0.08 0.12 0.18 0.31 0.50 0.64 0.77 0.94 0.96 0.78 0.63 0.63 0.72 0.77 0.74 0.72 0.78 0.74 0.64 0.55 0.48 0.43 0.42 0.38 0.36 0.35 0.33 0.31 0.32 0.33 0.33 0.31 0.31 0.35 0.43 0.45"}, "peaks_in_eV_(and_Mb)": {"r²SCAN, whole hole": "534.4 (1.01), 537.1 (0.82), 538.6 (0.81)", "r²SCAN, half a hole": "534.4 (1.01), 536.9 (0.89), 538.4 (1.05)", "LAK, whole hole": "534.3 (0.98), 537.1 (0.77), 538.6 (0.78)"}, "edge_eV": {"r²SCAN, whole hole": 531.9, "r²SCAN, half a hole": 531.61, "LAK, whole hole": 531.8}, "mean_energy_eV": {"r²SCAN, whole hole": 538.55, "r²SCAN, half a hole": 538.67, "LAK, whole hole": 538.49}}, "change_from_the_perfect_film_eV": {"edge": {"r²SCAN, whole hole": 0.41, "r²SCAN, half a hole": 0.17, "LAK, whole hole": 0.41}, "mean energy": {"r²SCAN, whole hole": 0.12, "r²SCAN, half a hole": 0.04, "LAK, whole hole": 0.12}}, "run_times": ["r²SCAN ground state, with core levels and field gradients, in VASP, 2 runs (155 to 156 atoms): 561 to 573 s each on 16 vCPUs (AMD EPYC).", "r²SCAN single point with a core hole, and its absorption at that density, in VASP, 2 runs (155 to 156 atoms): 1,306 to 2,313 s each on 16 vCPUs (AMD EPYC, Intel Xeon).", "r²SCAN single point with half a core hole, and its absorption at that density, in VASP, 2 runs (155 to 156 atoms): 1,160 to 2,154 s each on 16 vCPUs (AMD EPYC).", "LAK single point with a core hole, and its absorption at that density, in VASP, 2 runs (155 to 156 atoms): 2,214 to 2,379 s each on 16 vCPUs (AMD EPYC, Intel Xeon).", "LAK ground state, with core levels and field gradients, in VASP, 2 runs (155 to 156 atoms): 624 to 672 s each on 16 vCPUs (AMD EPYC, Intel Xeon)."]}